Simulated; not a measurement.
{"formula": "CaSeO4", "space_group": "I4_1/a", "property": "effective masses", "method": {"name": "r²SCAN without spin–orbit coupling or phonons, as the bare bands' conductivity masses, averaged over each edge's carriers at 300 K", "program": "The DFT code and BoltzTraP2 26.3.1"}, "notes": ["A carrier's mass is the harmonic mean over directions.", "The distance to the next band is the least at one k-point, among the states within 0.1 eV of the edge.", "Coordinates of k are in the reciprocal axes of the conventional cell.", "The remaining notes are on the crystal's structure and ground state.", "The gap in r²SCAN is typically 20 to 30% too narrow, by our tests."], "caution": "Some of these results are doubtful; see the notes after them.", "structure": {"origin_choice": 2, "cell": {"a": 5.055, "c": 11.631}, "sites": [["Ca", "4a", 0, 0.25, 0.125], ["Se", "4b", 0, 0.25, 0.625], ["O", "16f", 0.1318, 0.0089, 0.7014]], "relaxed_in": "r²SCAN", "starting_structure": "a calculated one from the Materials Project"}, "values": {"electron_mass_mₑ": 0.58, "electron_masses_by_direction_mₑ": {"in the ab plane": 0.55, "along c": 0.62}, "electron_density_of_states_mass_mₑ": 0.56, "effective_density_of_conduction_states_at_300_K_per_cm3": 1.1e+19, "conduction_bottom_at": "Γ", "distance_to_the_next_conduction_band_eV": 1.62, "hole_mass_mₑ": 7.6, "hole_masses_by_direction_mₑ": {"in the ab plane": 7.4, "along c": 8.2}, "hole_density_of_states_mass_mₑ": 18, "effective_density_of_valence_states_at_300_K_per_cm3": 1.9e+21, "valence_top_at": "near k = (0.12, 0.22, 0)", "distance_to_the_next_valence_band_eV": 0.0}, "ground_state": {"method": "r²SCAN", "program": "dft", "energy_above_hull_meV_per_atom": 0, "magnetic_order": "none"}, "notes_on_the_results": {"on_the_method": {"known_error": "We have no test on bands as narrow as its holes', whose masses depend strongly on the functional, and whose real carriers often hop as small polarons, while in our tests the electrons' masses of 12 semiconductors were 8% off HSE06's."}}, "run_times": {"this_property": ["r²SCAN single point with band energies, 2 runs (12 atoms, 75 k-points): 3 s (bands at 1 k-point) and 7 s (bands at 67 k-points) on 4 vCPUs (AMD EPYC).", "r²SCAN single point with band energies, 4 runs (12 atoms, 75 k-points): from 6 s (bands at 132 k-points) to 20 s (bands at 320 k-points) on 16 vCPUs (Intel Xeon), summing to 50 s.", "BoltzTraP2, band interpolation and Boltzmann transport (12 atoms, 7 bands, 457 irreducible k-points): 7 s on 4 vCPUs (AMD EPYC).", "Together these used 14 vCPU-minutes."]}}